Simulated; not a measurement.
{"formula": "Rb2NaTi3F12", "space_group": "P2_1/m", "property": "relaxed structure and formation energy", "method": {"name": "r²SCAN+U (U = 1.4 eV on Ti)", "program": "dft", "known_error": "On oxides and halides with a U in our tests, it missed measured formation enthalpies by 0.03 eV per atom and volumes by 1% on average. Its competing phases and elements may have used any of our builds. Put on one zero, their energies agreed within 0.13 meV per atom in nine of ten, but about one magnetic run in fifty ended in another state."}, "notes": ["The hull is built from a list of measured and predicted phases of these elements, in the same method. Most of those were relaxed by a learned potential and then loosely by DFT, which in a few left the potential's cell as it was.", "The energies of the metals with a U, and of O₂, F₂ and Cl₂, each have a shift that is fitted to measured formation enthalpies.", "In our tests on fluorides of Cr and Co, the method favoured the metal's higher valence by about 0.2 eV per metal atom, which bears on the energy above the hull.", "A label such as Rb1 counts that element's sites, in the structure's order.", "The formation energy is relative to bcc Rb, bcc Na, Ti's fitted energy and F₂'s fitted energy.", "Our list of phases has no other structure of this formula, so none was compared.", "In our tests on five chlorides and bromides, the gap in r²SCAN with a U was up to 1.5 eV too narrow. We have tested no fluoride, whose gap may be several eV too narrow.", "r²SCAN+U can choose the wrong magnetic order, or give one to a crystal that really has none.", "A U can give moments to a compound with one d electron that really has none, as it does the metal SrVO₃, and VO₂, whose ions really pair."], "caution": "Some of these results are doubtful; see the notes after them.", "structure": {"cell": {"a": 7.224, "b": 7.589, "c": 10.226, "beta": 92.43}, "sites": [["Rb", "2e", 0.0196, 0.25, 0.3964], ["Rb", "2e", 0.4741, 0.25, 0.1408], ["Na", "2e", 0.8, 0.25, 0.7424], ["Ti", "2a", 0, 0, 0], ["Ti", "2d", 0.5, 0, 0.5], ["Ti", "2e", 0.3169, 0.25, 0.7875], ["F", "2e", 0.0953, 0.25, 0.6838], ["F", "2e", 0.4435, 0.25, 0.4382], ["F", "2e", 0.5532, 0.25, 0.8736], ["F", "2e", 0.9131, 0.25, 0.9853], ["F", "4f", 0.1205, 0.0417, 0.166], ["F", "4f", 0.255, 0.5621, 0.4436], ["F", "4f", 0.2396, 0.0594, 0.9123], ["F", "4f", 0.4116, 0.0453, 0.6806]], "relaxed_in": "r²SCAN+U (U = 1.4 eV on Ti)", "before_relaxation": {"source": "a calculated one from the Open Quantum Materials Database", "space_group": "P2_1/m", "cell": {"a": 6.965, "b": 7.374, "c": 10.003, "beta": 92.94}, "sites": [["Rb", "2e", 0.0034, 0.25, 0.3871], ["Rb", "2e", 0.4766, 0.25, 0.1412], ["Na", "2e", 0.7967, 0.25, 0.7384], ["Ti", "2a", 0, 0, 0], ["Ti", "2d", 0.5, 0, 0.5], ["Ti", "2e", 0.3156, 0.25, 0.7871], ["F", "2e", 0.094, 0.25, 0.6714], ["F", "2e", 0.432, 0.25, 0.4321], ["F", "2e", 0.5609, 0.25, 0.8785], ["F", "2e", 0.9066, 0.25, 0.9866], ["F", "4f", 0.1248, 0.0438, 0.1719], ["F", "4f", 0.2427, 0.5627, 0.4463], ["F", "4f", 0.2487, 0.0527, 0.9161], ["F", "4f", 0.4133, 0.0359, 0.6854]]}}, "values": {"formation_energy_eV_per_atom": -3.536, "energy_above_hull_meV_per_atom": 0, "band_gap_eV": 2.03, "gap_is_direct": true, "least_direct_gap_eV": 2.03, "density_g_per_cm3": 3.35, "volume_Å3_per_atom": 15.56, "magnetic_order": "ferrimagnetic", "kind_of_order_is_decided_in_this_method": false, "net_moment_μB_per_formula_unit": 2.0, "dimensions_of_bonding": 3, "is_polar": false, "nearest_neighbours_Å": {"Ti–F": 1.88, "Na–F": 2.24, "Rb–F": 2.82}, "neighbours": {"Rb1": "8 F at 2.94 to 3.07 Å", "Rb2": "10 F at 2.82 to 3.19 Å [1 more F at 3.61 Å]", "Na": "7 F at 2.24 to 2.58 Å [distorted NaF₇ pentagonal bipyramid]", "Ti1, Ti2 and Ti3": "6 F at 1.88 to 2.04 Å [TiF₆ octahedron, angles 84 to 100°]", "F1 and F3": "1 Ti at 1.88 to 1.89 Å, 1 Na at 2.24 to 2.28 Å and 1 Rb at 2.82 to 2.97 Å", "F2 and F7": "2 Ti at 2.02 to 2.04 Å (134 to 138° apart) and 2 Rb at 3.06 to 3.19 Å", "F4": "2 Ti at 2.00 Å (143° apart) and 1 Na at 2.58 Å", "F5 and F6": "1 Ti at 1.90 Å, 1 Na at 2.40 to 2.46 Å and 2 Rb at 2.94 to 3.02 Å", "F8": "2 Ti at 2.01 and 2.03 Å (139° apart) and 1 Rb at 2.99 Å"}, "shortest_distances_of_other_pairs_Å": {"Na–Ti": 3.51, "Ti–Ti": 3.74, "Rb–Ti": 3.74, "Rb–Na": 3.94}, "lowest_mixture_of_other_formulas": [{"formula": "RbTiF4", "space_group": "P4/nmm", "share_of_atoms": 0.667, "formation_energy_eV_per_atom": -3.541, "structure_is_by_analogy": true}, {"formula": "NaTiF4", "space_group": "Pbcn", "share_of_atoms": 0.333, "formation_energy_eV_per_atom": -3.501, "structure_is_from": "the Materials Project"}], "energy_above_that_mixture_meV_per_atom": -8}, "notes_on_the_results": {"notes": ["DFT reaches this structure both by itself and after a learned potential has taken the relaxation's first steps. No distortion of lower symmetry was looked for, except any that an order of spins or orbitals brings, so the crystal may be unstable against one.", "Through its 7 F, Na shares edges with 2 Ti, and corners with 4 Ti. Through its 6 F, Ti1 shares edges with 2 Na, and corners with 4 Ti (Ti–F–Ti 134 to 143°). Through their 6 F, Ti2 and Ti3 each share corners with 2 Na and 4 Ti (Ti–F–Ti 134 to 139°). That count leaves out Rb.", "The relaxed crystal is itself among the listed phases, one from OQMD.", "The magnetic order is undecided, since the lowest states are too close to rank with confidence.", "Occupations of the d shells' natural orbitals, out of 1 for each spin, with U = 1.4 eV on Ti: Ti1, majority 0.99, 0.21, 0.15, 0.11, 0.10 and minority 0.19, 0.15, 0.10, 0.09, 0.06; Ti2, majority 0.99, 0.21, 0.15, 0.11, 0.10 and minority 0.19, 0.15, 0.10, 0.09, 0.06; Ti3, majority 0.99, 0.21, 0.15, 0.11 × 2 and minority 0.19, 0.14, 0.10, 0.09, 0.06.", "The electrons with a U may settle in several states, and this is the lowest that a search found in this cell.", "The band gap is direct, at Γ. Both edges of the gap belong to the majority spin. The valence bands are as high at the zone-boundary point k = (0.5, 0, −0.5), to within 0.01 eV. Here k is in the reciprocal axes of the conventional cell."]}, "run_times": {"relaxation_and_ground_state": ["The learned potential PET-MAD, first guess at the structure, which DFT may not use (36 atoms): 18 s on 4 vCPUs (AMD EPYC).", "r²SCAN+U single point, 42 runs (spin-polarised): from 13 s (36 atoms, 12 k-points, light settings) to 4.1 min (72 atoms, 36 k-points) on 16 vCPUs (Intel Xeon), summing to 24 min.", "r²SCAN+U single point (36 atoms, 12 k-points, light settings): 16 s on 4 vCPUs (Intel Xeon).", "r²SCAN+U search for the lowest filling of the orbitals, 3 runs (36 atoms, spin-polarised, light settings): from 50 s to 18 min (both of those: 4 k-points) on 4 vCPUs (Intel Xeon), summing to 26 min.", "r²SCAN+U relaxation, 2 runs (36 atoms, spin-polarised, 7 steps): 55 s (12 k-points) and 64 s (24 k-points) on 16 vCPUs (Intel Xeon).", "r²SCAN+U single point with band energies, 2 runs (36 atoms, 72 k-points, spin-polarised): 2.0 min (bands at 54 k-points) and 3.7 min (bands at 80 k-points) on 16 vCPUs (Intel Xeon).", "Together these used 10 vCPU-hours."]}}